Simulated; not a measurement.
{"formula": "Sc3ZnC", "space_group": "Pm-3m", "property": "magnetic moments under pressure", "method": {"name": "r²SCAN, from cells of slightly less and more volume with the shape and atoms relaxed, at 0 K", "program": "dft", "known_error": "In our tests of r²SCAN on three strongly magnetic metals, the net moment's fall with pressure was within 12% of the measured one in two of them, but three times too small in YFe₂, and in 29 crystals whose d ln m/d ln V was 1 or more, another meta-GGA found no magnetic order in half, and typically differed by a factor of two in the rest."}, "caution": "The crystal's structure or ground state is in some doubt; see the notes after the results.", "structure": {"cell": {"a": 4.493}, "sites": [["Sc", "3c", 0, 0.5, 0.5], ["Zn", "1a", 0, 0, 0], ["C", "1b", 0.5, 0.5, 0.5]], "relaxed_in": "r²SCAN", "starting_structure": "a calculated one from the Open Quantum Materials Database"}, "values": {"log_moment_slope_with_log_volume": -0.07, "hydrostatic_bulk_modulus_GPa": 99.5}, "ground_state": {"method": "r²SCAN", "program": "dft", "energy_above_hull_meV_per_atom": 9, "magnetic_order": "ferromagnetic"}, "notes_on_the_results": {"notes": ["With 2% less and more volume (steps of 0.02 in ln V), and the shape and atoms relaxed, in the same magnetic order, the pressure changes by +2.07 and −1.91 GPa, which is a bulk modulus of 99.5 GPa.", "The integral of the spin density's size, which is 0.20 μB per atom, changes by +0.18% when squeezed and by −0.10% when stretched, so d ln m/d ln V is −0.07. The net moment changes by +0.005 and −0.005 μB per formula unit.", "The remaining notes are on the crystal's structure and ground state.", "The crystal lies 9 meV per atom above another structure of this formula, one from OQMD in space group Imma.", "DFT often gives a metal weak moments that the real one lacks, so this one's may not be real."]}, "run_times": {"this_property": ["r²SCAN relaxation in a fixed cell, 3 runs (5 atoms, 11×11×11 k-mesh, spin-polarised, 1 step): 7 to 8 s each on 16 vCPUs (AMD EPYC), summing to 22 s."]}}